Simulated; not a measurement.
{"formula": "Li2CaCeTe4", "space_group": "P2/m", "property": "spin–orbit splittings at the band edges", "method": {"name": "r²SCAN with spin–orbit coupling", "program": "dft", "known_error": "In our tests on 11 semiconductors with no atom heavier than tellurium, r²SCAN's split-off energies were typically 5% under the measured ones (in Carrier and Wei, arXiv:cond-mat/0403409), while its gaps are usually too narrow, and its spin splittings have had only one test against measurement (Sakano et al., arXiv:1205.3005)."}, "notes": ["The bands, and so the gap, were made self-consistent with spin–orbit coupling, with no atom moved.", "The crystal has an inversion, which with time reversal keeps every level twofold, so no band's spins are split.", "Coordinates of k are in the reciprocal axes of the conventional cell.", "The remaining notes are on the crystal's structure and ground state.", "r²SCAN leaves the 4f electron of trivalent Ce at the Fermi level, which can make an insulator a metal. A partly filled 4f shell has several states in r²SCAN, and a calculation can end in one that is up to 0.1 eV per atom above the lowest.", "Without spin–orbit coupling, a narrow gap in r²SCAN+rVV10 of a compound of Sb, Te, Hg or Tl can be too wide as well as too narrow.", "With spin–orbit coupling a gap in r²SCAN+rVV10 is usually too narrow, so it needn't be nearer the real one than the gap without."], "caution": "The crystal's structure or ground state is in some doubt; see the notes after the results.", "structure": {"cell": {"a": 7.393, "b": 4.424, "c": 7.577, "beta": 109.61}, "sites": [["Li", "1a", 0, 0, 0], ["Li", "1f", 0, 0.5, 0.5], ["Ca", "1e", 0.5, 0.5, 0], ["Ce", "1g", 0.5, 0, 0.5], ["Te", "2m", 0.2428, 0, 0.7405], ["Te", "2n", 0.2414, 0.5, 0.2539]], "relaxed_in": "r²SCAN+rVV10", "starting_structure": "a calculated one from the Alexandria database"}, "values": {"r²SCAN_gap_without_the_coupling_eV": 0.54, "r²SCAN_gap_with_the_coupling_eV": 0.36, "valence_top_at": "Γ", "conduction_bottom_at": "zone-boundary point k = (0.5, 0.5, −0.5)", "valence_spin_splitting_meV": 0, "valence_spin_splitting_coefficient_α_eV_Å": 0, "conduction_spin_splitting_meV": 0, "conduction_spin_splitting_coefficient_α_eV_Å": 0}, "ground_state": {"method": "r²SCAN+rVV10", "program": "dft", "energy_above_hull_meV_per_atom": 91, "magnetic_order": "none"}, "notes_on_the_results": {"notes": ["Without the coupling, the conduction edge at the zone-boundary point k = (0, 0, 0.5) has three levels within 159 meV. With it, the second pair of levels there lies 192 meV higher than the first, and the third 273 meV higher. The closest fit to one threefold level has a split-off energy of 190 meV. That doesn't count as a value, since they may be unrelated f levels of Ce.", "Without the coupling, the valence edge isn't a threefold level that lies clear of the other bands, so it gets no split-off energy.", "The remaining notes are on the crystal's structure and ground state.", "Its Ce comes out tetravalent, with no moment, which is doubtful in a compound without N, O, F or Cl: in our tests Ce was trivalent in all 30 such compounds that had a gap and a measured structure, though most of their formulas ask for that. So the real crystal, if it exists, may have moments on Ce, and then a narrower gap or none, whatever the method's usual error."]}, "run_times": {"this_property": ["r²SCAN single point, 2 runs (8 atoms): 12 s (45 k-points) and 20 s (168 k-points) on 4 vCPUs (Intel Xeon).", "r²SCAN single point with band energies (8 atoms, 96 k-points, bands at 181 k-points): 17 s on 16 vCPUs (Intel Xeon).", "r²SCAN single point with band energies, 2 runs (8 atoms, 96 k-points): 23 s (bands at 30 k-points) and 31 s (bands at 48 k-points) on 4 vCPUs (Intel Xeon).", "r²SCAN+SOC single point with band energies (8 atoms, 60 k-points, with a search for the band edges over many further k-points): 18 s on 16 vCPUs (Intel Xeon).", "Together these used 15 vCPU-minutes."]}}